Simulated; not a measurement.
{"film": "TiSi2", "face": "C54-TiSi₂(131)", "precursor": "TiCpCl3", "co_reactants": ["SiH3Cl"], "abbreviations": {"CpH": "cyclopentadiene, C5H6", "Cp": "cyclopentadienyl, C5H5"}, "about": "A calculated cycle of thermal atomic layer deposition (ALD), in growth on one face of the film itself, so it says nothing of nucleation on another material. Its values are calculated, and use a measurement only where they say so. The precursor and the process may never have been tried, and volatility wasn't calculated. * marks an adsorbed species, (g) a gas and (s) a solid. Formulas show which atoms are joined, and no multiple bonds.", "caveat": "In rev-vdW-DF2's tests of this slab with Cl, CO and an adatom, a finer k-mesh than the energies' moved an energy of adsorption by up to 0.01 eV (0.8%), a wider cell (where the site was the same) by 0.008 eV (0.5%), and more held layers by 0.01 eV (0.7%), where the percentages are of those energies' mean size. By rev-vdW-DF2's static energies this ending would take up more Si even at the film's Si-poor limit, so a lone fragment here binds to a face that would probably be partly covered. The film is taken to be this form of the crystal, though it may grow in another, or be amorphous.", "series": ["Thermal ALD on C54-TiSi₂(131) with SiH3Cl, in which the metal's precursor changes", "Thermal ALD on C54-TiSi₂(131) from TiCpCl3, in which the co-reactant changes", "Thermal ALD from TiCpCl3 and SiH3Cl, in which the film or its face changes"], "conditions": "TiCpCl3 at 10 Pa for 2 s, then SiH3Cl at 100 Pa for 10 s, each followed by 5 s in vacuum.", "method": {"slab": "The slab was cut from the crystal at rev-vdW-DF2's lattice (a = 4.805, b = 8.267, c = 8.541 Å), and is 7.5 Å thick, with its lowest 50% of atoms held and Si and Ti outermost. In rev-vdW-DF2 its surface energy is 10% above that of the lowest face that was tried, (111), at chemical potentials midway between those of the film's equilibria with its two neighbouring solids.", "dft": "Plane-wave PAW DFT in our DFT code. Each adsorbed fragment and each step was calculated alone on a slab about 11 to 14 Å wide. Learned potentials proposed poses and paths, and rev-vdW-DF2 gave the structures and the adsorbates' harmonic vibrations. r²SCAN+rVV10, optB88-vdW and RPBE are single points on those. optB88-vdW is close kin to rev-vdW-DF2, so their agreement shows little. RPBE has no dispersion, and can leave a molecule unbound on those structures, which acts as a false barrier to its landing, so its kinetics means little for bulky precursors.", "network": "The steps were listed by rule: the loss of each ligand, the scissions of small fragments, chosen transfers of H and of ligands, and the ways to volatile products. A step outside that list may be faster. A metal complex or silane that any of our cycles doses is taken only in the pose in which it lands, even where a step makes it on the face. Some have a form that is lower by 0.2 to about 2 eV, so such a step can be far too slow. A larger ligand breaks down only by the one or two routes that a rough search with the learned potential PET-MAD found easiest, and takes H in one order. That choice matters: for one Ru precursor, adding other cycles' carbon fragments cut the growth 7 to 600 times, and the precursor's own deposition thousands of times.", "rates": "Harmonic transition-state theory, on the adsorbates' own modes less a saddle's lowest, with those under 50 cm⁻¹ raised to that, and ideal gases with their full entropy. There's no tunnelling, and equivalent paths count once. Diffusion and a molecule's landing in its adsorbed state are assumed to have no barrier. An atom joins or leaves a solid, with no barrier, as a bare adatom. On a flat face a lone one usually lies well above the solid, so the last ligand may leave more easily at a real step or island. A metal atom can also do so with one of the face's O, as at a kink, and in a further run with one halogen. Either can give etching, which may or may not be real. Where DFT's layers of a compound film's own elements, or of Al or Zn, gather into islands, atoms also pass straight between those and the solids, which can speed etching as well as growth, though a step's values are a lone adatom's. Other atoms first have to leave theirs.", "simulation": "Our own mean-field rate equations, with 15 sites a nm² and nothing fitted to measurements, ran from the clean face for up to 100 cycles. Residues can go on building up for thousands, so even a growth that isn't marked as still changing may later fall, or stop. By-products never return, one with a metal, Si or B but no C or H leaves no faster than its vapour pressure in that functional allows (where it isn't also a reactant, and the calculated solids and 100 Pa of O2 can make it up; RPBE's is often many powers of ten above the others', and can give false etching), and the face keeps its structure. In a cycle, residues stay on top and block the face, and a solid that their chemical potentials favour is only noted. The precursor was also run by itself, on the steps that all its cycles on this face share, and once more with its metal's carbides, nitrides, oxides and phosphides free to grow and one atomic layer of the film within reach. Any carbon of its own can also become graphite, with no barrier, in a third such run, and in no other. In those three its own O, and its N except on a nitride, are crowded as its other fragments are. No other solid has a surface of its own, so the model can miss the growth of an oxide that ends a real window. The cycles ended sooner only where they repeated exactly, or were very slow to integrate. Any others are marked as still changing if their deposit varied by over 5% plus 0.005 atoms a nm² in the last 30, unless they swing. A swing's mean can depend on the time steps. The metal and each calculated compound of the film's two elements can grow, with no barrier to nucleation or to mixing, though a bare metal atom reaches a compound only through its pure solid, and one atomic layer of the earlier film can react in each cycle, or in the whole of a reactant's run by itself. Many windows rest on that depth. Si or B that nothing takes up stays adsorbed, so its dose limits itself by assumption. Bare foreign adatoms that are under 1e-20 a site name no solid, unless the face also holds islands of them, or bare carbon chains.", "crowding": "A fragment's binding weakens as in DFT's layers of it, or of one with the same two or more atoms other than H, and steeply beyond the densest, which a small cell can make too sharp for a large ligand. Any other, and NH3, is raised by the layer's spreading pressure times its van der Waals footprint, and if it's volatile by at most its binding. Any attraction in DFT's layers is left out, unless single atoms gather into islands. A gas with a calculated vapour pressure counts as volatile above 1e-4 Pa, a sharp switch that can itself start or stop the growth. Only this cycle's own layers lend their curves, so another cycle on this face may crowd the same fragment differently. A molecule that may lie on top of the layer takes almost no room, so one that evaporates slowly can pile up past a layer. A metal complex's saddle is raised as its reactants are, and any other by the mean of its two sides. There are no hydrogen bonds between unlike species, so NH3 and H2O are hindered too much. In 5678 of our rev-vdW-DF2 calculations of a fragment or a saddle in a layer of another, made after this rule was chosen, the mean rise was 0.52 eV, and 0.80 eV by this rule, whose mean error was 0.50 eV (77% of the rises' mean size). 40% of those layers were of O, CO, Cl or F, and 75% on pure metals. A full layer can jam, since a step's products need their whole size in it, which can give a false lack of growth. Growth can be very sensitive to those sizes: making one residue 7% smaller cut one cycle's a hundredfold, and giving fragments that differ only in H their own sizes, in place of one, moved some onsets by over 200 K, in several functionals alike. The model also assumes that H crowds only H, that bare metal atoms crowd only each other, that a co-reactant's own O, N, halogen, Si, B, Al or Zn species crowd only each other (but for O beside a halide or oxide precursor), and that all the rest crowd each other. In DFT's layers those groups do crowd each other. The assumption stands in for a real layer's defects and for reactions on top of it, so the groups' amounts can add up to more than a real face holds. One further run has a single group. Where a layer was calculated in two cells, and its lone fragment binds more strongly in the wider one than in the narrower, that gain is left out, as is any smaller repulsion."}, "checks_against_measurements": ["This model missed our pass mark against published processes (70% of each outcome right, and temperatures within 50 K, better than guessing their median and 75% in order). So did an earlier version, whose cases guided its changes. It ran at its own doses, on flat faces, and is fitted to no case, but wasn't built blind to any. Growth counted, self-limited or not, at any temperature that the paper tried, unless one foreign solid stayed favoured. The figures are rev-vdW-DF2's. Its new cases are too few for a pass. Of 6 processes that grew the metal, it grew it in 3, but all of those are just old cases with one more dose. In 6 that grew an oxide or a nitride, it grew no metal, but nothing else either. For 7 precursors, its temperatures of decomposition were a mean 219 K from the published ones (42% of the absolute temperature; +162 K with its sign), or 120 K (23%; +40 K) if their carbon can become graphite, against 85 K for guessing their median. Many of the published ones are only upper bounds, and one is disputed. On the old cases, which are no test of the changes, it grew the metal in 19 of the 24 that did (RPBE in 4, and rev-vdW-DF2 in 2 if every adsorbate crowds every other), and wrongly in 3 of the 11 that didn't. It was off by 78 K (16%; +58 K) in 18 lowest reported temperatures of growth, against 47 K for guessing, and by 267 K (50%; +255 K) in 8 of decomposition, or 126 K (24%; +37 K) with graphite, against 86 K. Temperatures outside 50 to 650 °C count as those ends, and without graphite 9 of the 15 precursors didn't decompose below 650 °C. Most of the processes that grew the metal burn the ligands of Ru, Rh or Ir, and none confirms the model's growth from a chloride, or of a silicide or an aluminide.", "The model also missed our pass mark on published processes for Co, Cu, Ni, Pt, W and four nitrides, with no silicide or aluminide among them. They were listed beforehand, but the model was then changed after runs on closely related cycles, and a few weren't calculated. In rev-vdW-DF2 it grew the metal in 13 of 15 that did (7 if every adsorbate crowds every other, and 4 in RPBE), though two of those were only a Cu precursor's own decomposition. The count stayed at 13 until more of nitrogen's steps were added, which made it 14, but that came after these results had been seen, so the gain is no test. It grew the metal in just 2 of 12 more that had been set aside as poorer tests. It grew a conducting nitride in 2 of 10 that did, and only from 450 °C. Of 28 that gave an oxide, another nitride or nothing, it wrongly grew the conductor in 11 (4 with that crowding), and nothing in 14. With O₂ or O₃ as the only co-reactant, all 12 processes of Co, Cu, Ni and W really gave oxides, but it gave the metal in 7. It was off by a mean 122 K (23% of the absolute temperature; +89 K with its sign) in 11 lowest reported temperatures of growth, most of all on the nitrides, against 79 K for guessing their median. In 11 temperatures of decomposition, many only bounds and none on Cu or Ni, it was off by 264 K (51%; +264 K), or 135 K (26%; +84 K) with graphite, against 66 K. Those figures count as 650 °C the 2 that didn't grow below that, and the 7 that didn't decompose (1 with graphite).", "Against the tabulated enthalpies of 26 whole reactions of 12 precursors (halides, carbonyls and RuO₄), for each molecule of precursor, the mean absolute error was 1.57 eV (47% of the mean size) in rev-vdW-DF2, 1.59 (47%) in r²SCAN+rVV10, 1.94 (57%) in optB88-vdW and 1.76 (52%) in RPBE. Every one was too far uphill in every method, so the methods' spread doesn't show this error. VASP repeated three of them in all but RPBE, and was a further 0.05 to 0.36 eV uphill (2% to 13% of the error). In rev-vdW-DF2, 93 differences between them of over 0.3 eV (5.1 on average) were 15% off, and 95% had the right sign. So rev-vdW-DF2 missed our pass mark (0.5 eV and 15%). For 3 that burn two precursors' ligands, the mean absolute error was 5.53 eV (8.9% of the mean size) in rev-vdW-DF2, 4.46 (7.1%) in r²SCAN+rVV10, 5.67 (9.1%) in optB88-vdW and 4.88 (7.8%) in RPBE. So rev-vdW-DF2 missed our pass mark (the same).", "Against 15 barriers of small molecules on Ru, Rh, Ir and NiAl, derived from measurements (three are those of functionals that match molecular beams, one of them RPBE), the mean absolute error was 0.41 eV (46% of the mean size) in rev-vdW-DF2, 0.50 (55%) in r²SCAN+rVV10, 0.35 (39%) in optB88-vdW and 0.16 (18%) in RPBE. On average rev-vdW-DF2 put the 7 from the gas 0.56 eV (77%) too low, the 5 splittings on the surface 0.29 eV (31%) too low and the 3 recombinations 0.28 eV (22%) too high. In rev-vdW-DF2, 29 differences between them of over 0.2 eV (0.87 on average) were 58% off, and 86% had the right sign. So rev-vdW-DF2 missed our pass mark (0.2 eV and 25%, with differences under 50% off and 85% right in sign). RPBE met it. Trends between faces are barely tested. No measured case had a halogen, a precursor or a large ligand, or was on Mo or a silicide.", "Against 9 binding energies of H, O and small molecules on Ru, Rh and Ir, derived from measurements, the mean absolute error was 0.33 eV (29% of the mean size) in rev-vdW-DF2, 0.49 (43%) in r²SCAN+rVV10, 0.33 (29%) in optB88-vdW and 0.29 (25%) in RPBE. In rev-vdW-DF2, all of them were too strong. RPBE's error is mostly that of NH₃ and two alkanes, which it binds too weakly or not at all. In rev-vdW-DF2, 7 differences between them of over 0.2 eV (0.61 on average) were 25% off, and 100% had the right sign. So rev-vdW-DF2 missed our pass mark (0.2 eV and 25%, with differences under 50% off and 85% right in sign). Trends between faces are barely tested. No measured case had a halogen, a precursor or a large ligand, or was on Mo or a compound."], "this_network": {"fragments": 81, "steps": {"with a saddle": 108, "with no saddle on their lowest proposed path": 3, "with an estimated top": 1, "dropped, since a fragment of theirs falls apart by itself": 2, "left out for want of a value": 2}, "layers": 14, "left_out": ["TiCpCl3* + H* → TiCpCl2* + HCl*", "SiCl* + H* → HCl* + Si*"]}, "how_steps_are_given": "Each functional's list is the reaction energy and the barrier (electronic, in eV), and log10 of the rate constant per second at 200, 300 and 400 °C. All are for the bare face, and count from reactants that lie apart, so crowding changes them. A rate is the constant times each reactant's coverage, and a landing's is for one site at its dose's pressure. The bonds and the prefactor are rev-vdW-DF2's, and the prefactor goes with the electronic barrier at 300 °C. The lists of fastest steps rank only scissions, chosen transfers and desorption, and not additions or most other reverse steps, which may be faster.", "cycle": {"simulation": "rev-vdW-DF2's at 400 °C", "outcome": "no growth of TiSi2, with solid SiC favoured", "route": "A closed route for one unit of film, which doesn't run at any useful rate. It's pieced together from the commonest steps in any of that simulation's cycles, with a preference for taking up a co-reactant and for ordinary by-products.", "net": {"reaction": "TiCpCl3(g) + 3 SiH3Cl(g) → TiSi2(s) + CpH(g) + SiCl2(g) + 2 H2(g) + 4 HCl(g)", "electronic energy, and free energy at 200, 300 and 400 °C with each gas at 1 bar, in eV": {"rev-vdW-DF2": [4.85, 2.35, 1.87, 1.38], "r²SCAN+rVV10": [5.61, 3.12, 2.64, 2.15], "optB88-vdW": [5.49, 3.0, 2.52, 2.03], "RPBE": [4.8, 2.31, 1.83, 1.34]}, "agreement": "The functionals agree on the sign at 300 °C, where they differ by up to 0.81 eV, or 37% of its mean size.", "by_other_methods": {"about": "Enthalpy at 298 K, partly from measurement. The gases and the solid's free atoms are in each method, in Gaussians, with rev-vdW-DF2's vibrations. The atoms condense by their elements' measured enthalpies of sublimation (CRC Handbook, 2000), and a compound forms from its elements in rev-vdW-DF2. It has no spin–orbit coupling, whose lowering of a heavy atom would put deposition further downhill. No rate or simulation uses it. Against the tabulated enthalpies of 12 reductions of gaseous halides and oxides by H₂, the mean absolute error was 0.46 eV (20% of the mean size) in ωB97M-V, 0.55 (23%) in ωB97M(2) and 0.35 (15%) in CCSD(T). So ωB97M-V missed our pass mark (0.5 eV and 15%). On the 26 reactions by which the slabs' methods were checked, the mean absolute error was 0.72 eV (21% of the mean size) in ωB97M-V, 0.85 (25%) in ωB97M(2) and 0.32 (9.4%) in CCSD(T). On the 3 that burn ligands, the mean absolute error was 1.68 eV (2.7% of the mean size) in ωB97M-V, 1.68 (2.7%) in ωB97M(2) and 0.32 (2.1%) in CCSD(T) (on the 1 that gave a value). No scored case had Rh or Ir.", "enthalpy_at_25_°C_eV": {"CCSD(T)": 4.55, "ωB97M-V": 4.08, "ωB97M(2)": 4.62}}}, "doses": [{"dose": "TiCpCl3", "sum": "TiCpCl3(g) + Si* → TiCpCl* + SiCl2(g)", "steps": [{"step": "TiCpCl3(g) → TiCpCl3*", "rev-vdW-DF2": [-2.83, 0.0, 3.7, 3.7, 3.7], "r²SCAN+rVV10": [-2.91, 0.0, 3.7, 3.7, 3.7], "optB88-vdW": [-2.86, 0.0, 3.7, 3.7, 3.7], "RPBE": [-0.94, 0.0, 3.7, 3.7, 3.7]}, {"step": "TiCpCl3* → TiCpCl2* + Cl*", "rev-vdW-DF2": [-1.48, 0.01, 12.2, 12.2, 12.2], "r²SCAN+rVV10": [-1.58, 0.0, 12.3, 12.3, 12.3], "optB88-vdW": [-1.52, 0.03, 12.0, 12.0, 12.1], "RPBE": [-1.76, 0.01, 12.1, 12.1, 12.1], "bonds_at_the_saddle": "Ti–Cl 2.79 Å", "log10_prefactor": 12.2}, {"step": "TiCpCl2* → TiCpCl* + Cl*", "rev-vdW-DF2": [-0.24, 0.58, 6.6, 7.7, 8.5], "r²SCAN+rVV10": [-0.2, 0.6, 6.5, 7.6, 8.4], "optB88-vdW": [-0.22, 0.56, 6.9, 7.9, 8.6], "RPBE": [-0.25, 0.52, 7.3, 8.3, 9.0], "bonds_at_the_saddle": "Ti–Cl 3.76 Å", "log10_prefactor": 12.8}, {"step": "Cl* + Si* → SiCl*", "rev-vdW-DF2": [1.02, 1.03, 1.0, 3.0, 4.3], "r²SCAN+rVV10": [0.97, 0.98, 1.5, 3.3, 4.6], "optB88-vdW": [1.07, 1.07, 0.5, 2.6, 4.0], "RPBE": [0.91, 0.93, 2.1, 3.8, 5.1], "bonds_at_the_saddle": "Si–Cl 2.11 Å", "log10_prefactor": 12.0}, {"step": "SiCl* + Cl* → SiCl2*", "rev-vdW-DF2": [0.21, 0.23, 9.3, 9.7, 10.0], "r²SCAN+rVV10": [0.21, 0.23, 9.2, 9.7, 10.0], "optB88-vdW": [0.27, 0.27, 8.8, 9.3, 9.7], "RPBE": [0.42, 0.43, 7.2, 8.0, 8.5], "bonds_at_the_saddle": "Si–Cl 2.56 Å", "log10_prefactor": 11.7}, {"step": "SiCl2* → SiCl2(g)", "rev-vdW-DF2": [3.43, 3.43, -18.3, -12.2, -7.9], "r²SCAN+rVV10": [3.86, 3.86, -23.0, -16.0, -11.1], "optB88-vdW": [3.34, 3.34, -17.4, -11.4, -7.2], "RPBE": [2.53, 2.53, -8.8, -4.3, -1.1], "log10_prefactor": 18.0}]}, {"dose": "SiH3Cl", "sum": "TiCpCl* + 3 SiH3Cl(g) → TiSi2(s) + CpH(g) + 2 H2(g) + 4 HCl(g) + Si*", "steps": [{"step": "SiH3Cl(g) → SiH3Cl*", "times": "3", "rev-vdW-DF2": [-1.58, 0.0, 5.0, 5.0, 4.9], "r²SCAN+rVV10": [-1.61, 0.0, 5.0, 5.0, 4.9], "optB88-vdW": [-1.51, 0.0, 5.0, 5.0, 4.9], "RPBE": [-0.7, 0.0, 5.0, 5.0, 4.9]}, {"step": "SiH3Cl* → SiH2Cl* + H*", "times": "3", "rev-vdW-DF2": [-0.27, 0.02, 13.0, 13.1, 13.1], "r²SCAN+rVV10": [-0.38, 0.01, 13.0, 13.1, 13.1], "optB88-vdW": [-0.2, 0.03, 13.0, 13.0, 13.0], "RPBE": [-0.37, 0.01, 13.0, 13.1, 13.1], "bonds_at_the_saddle": "Si–H 1.91 Å", "log10_prefactor": 13.2}, {"step": "SiH2Cl* → SiHCl* + H*", "times": "3", "rev-vdW-DF2": [-0.27, 0.35, 10.2, 10.8, 11.2], "r²SCAN+rVV10": [-0.26, 0.39, 9.8, 10.4, 10.9], "optB88-vdW": [-0.25, 0.38, 9.9, 10.5, 10.9], "RPBE": [-0.1, 0.35, 10.2, 10.8, 11.2], "bonds_at_the_saddle": "Si–H 2.16 Å", "log10_prefactor": 13.9}, {"step": "SiHCl* → SiCl* + H*", "times": "3", "note": "In DFT further bonds parted beyond its top.", "rev-vdW-DF2": [0.33, 0.37, 9.5, 10.2, 10.6], "r²SCAN+rVV10": [0.37, 0.49, 8.3, 9.2, 9.8], "optB88-vdW": [0.33, 0.38, 9.4, 10.1, 10.5], "RPBE": [0.2, 0.4, 9.2, 9.9, 10.4], "bonds_at_the_saddle": "Si–H 2.22 Å", "log10_prefactor": 13.4}, {"step": "SiCl* → Cl* + Si*", "times": "3", "rev-vdW-DF2": [-1.02, 0.01, 12.1, 12.1, 12.1], "r²SCAN+rVV10": [-0.97, 0.02, 12.0, 12.0, 12.0], "optB88-vdW": [-1.07, 0.01, 12.1, 12.1, 12.1], "RPBE": [-0.91, 0.02, 12.0, 12.0, 12.1], "bonds_at_the_saddle": "Si–Cl 2.11 Å", "log10_prefactor": 12.2}, {"step": "2 H* → H2*", "times": "2", "rev-vdW-DF2": [0.09, 0.53, 7.7, 8.7, 9.4], "r²SCAN+rVV10": [0.08, 0.51, 8.0, 8.9, 9.5], "optB88-vdW": [0.07, 0.58, 7.2, 8.2, 9.0], "RPBE": [0.02, 0.5, 8.0, 8.9, 9.6], "bonds_at_the_saddle": "H–H 1.12 Å", "log10_prefactor": 13.3}, {"step": "H2* → H2(g)", "times": "2", "rev-vdW-DF2": [0.39, 0.39, 10.4, 10.9, 11.3], "r²SCAN+rVV10": [0.43, 0.43, 9.9, 10.5, 11.0], "optB88-vdW": [0.38, 0.38, 10.4, 11.0, 11.3], "RPBE": [0.17, 0.17, 12.7, 12.8, 12.9], "log10_prefactor": 14.3}, {"step": "TiCpCl* + Cl* → TiCpCl2*", "rev-vdW-DF2": [0.24, 0.82, 3.3, 4.9, 6.0], "r²SCAN+rVV10": [0.2, 0.8, 3.5, 5.1, 6.1], "optB88-vdW": [0.22, 0.78, 3.7, 5.2, 6.3], "RPBE": [0.25, 0.77, 3.8, 5.3, 6.3], "bonds_at_the_saddle": "Ti–Cl 3.76 Å", "log10_prefactor": 12.1}, {"step": "TiCpCl2* → TiCl2* + (Cp)*", "note": "Its top is the highest of several saddles.", "rev-vdW-DF2": [-0.27, 1.24, 0.4, 2.6, 4.2], "r²SCAN+rVV10": [-0.16, 1.31, -0.4, 2.0, 3.7], "optB88-vdW": [-0.22, 1.23, 0.4, 2.7, 4.3], "RPBE": [-0.14, 1.33, -0.6, 1.8, 3.5], "bonds_at_the_saddle": "Ti–C 3.28 Å", "log10_prefactor": 13.5}, {"step": "(Cp)* + H* → CpH*", "rev-vdW-DF2": [0.85, 1.06, 0.7, 2.8, 4.3], "r²SCAN+rVV10": [0.83, 1.09, 0.3, 2.5, 4.0], "optB88-vdW": [0.85, 1.07, 0.6, 2.7, 4.2], "RPBE": [0.82, 1.0, 1.4, 3.4, 4.8], "bonds_at_the_saddle": "C–H 1.11 Å", "log10_prefactor": 12.1}, {"step": "CpH* → CpH(g)", "rev-vdW-DF2": [1.58, 1.58, 1.6, 4.4, 6.3], "r²SCAN+rVV10": [1.64, 1.64, 1.0, 3.9, 5.9], "optB88-vdW": [1.55, 1.55, 1.9, 4.7, 6.6], "RPBE": [0.37, 0.37, 13.0, 13.1, 13.1], "log10_prefactor": 18.3}, {"step": "TiCl2* → TiCl* + Cl*", "rev-vdW-DF2": [0.85, 1.15, 0.5, 2.7, 4.2], "r²SCAN+rVV10": [0.92, 1.27, -0.7, 1.6, 3.3], "optB88-vdW": [0.84, 1.16, 0.4, 2.6, 4.1], "RPBE": [0.79, 1.19, 0.1, 2.3, 3.9], "bonds_at_the_saddle": "Ti–Cl 3.40 Å", "log10_prefactor": 12.8}, {"step": "TiCl* → Ti* + Cl*", "rev-vdW-DF2": [0.63, 0.82, 3.6, 5.2, 6.2], "r²SCAN+rVV10": [0.68, 0.88, 3.0, 4.7, 5.8], "optB88-vdW": [0.6, 0.81, 3.7, 5.2, 6.3], "RPBE": [0.62, 0.87, 3.2, 4.8, 5.9], "bonds_at_the_saddle": "Ti–Cl 5.00 Å", "log10_prefactor": 12.4}, {"step": "Cl* + H* → HCl(g)", "times": "4", "note": "No minimum was found for HCl*, whose pieces stand for it.", "rev-vdW-DF2": [2.25, 2.25, -8.7, -4.5, -1.7], "r²SCAN+rVV10": [2.33, 2.33, -9.5, -5.2, -2.3], "optB88-vdW": [2.33, 2.33, -9.5, -5.2, -2.2], "RPBE": [1.76, 1.76, -3.4, -0.2, 2.0], "log10_prefactor": 15.3}, {"step": "Ti* → Ti(s)", "reaction_energy_eV": {"rev-vdW-DF2": -0.28, "r²SCAN+rVV10": -0.21, "optB88-vdW": -0.27, "RPBE": -0.27}}, {"step": "1/2 Ti(s) + Si* → 1/2 TiSi2(s)", "times": "2", "reaction_energy_eV": {"rev-vdW-DF2": -0.21, "r²SCAN+rVV10": -0.22, "optB88-vdW": -0.13, "RPBE": -0.18}}]}]}, "competing_reactions": {"fastest_steps_of_each_reactant_and_ligand": {"TiCpCl3*": [{"step": "TiCpCl3* → TiCpCl2* + Cl*", "values": "as above"}, {"step": "TiCpCl3* + Si* → TiCpCl2* + SiCl*", "rev-vdW-DF2": [-0.46, 0.63, 5.4, 6.6, 7.4], "r²SCAN+rVV10": [-0.61, 0.69, 4.7, 6.0, 6.9], "optB88-vdW": [-0.46, 0.65, 5.2, 6.4, 7.3], "RPBE": [-0.84, 0.57, 6.0, 7.1, 7.8], "bonds_at_the_saddle": "Ti–Cl 3.85 Å, Cl–Si 2.70 Å", "log10_prefactor": 12.1}, {"step": "TiCpCl3* → TiCl3* + (Cp)*", "note": "Its top is the highest of several saddles.", "rev-vdW-DF2": [-1.58, 1.11, 1.9, 3.9, 5.3], "r²SCAN+rVV10": [-1.63, 1.2, 0.9, 3.1, 4.6], "optB88-vdW": [-1.57, 1.12, 1.8, 3.7, 5.1], "RPBE": [-1.74, 1.23, 0.6, 2.8, 4.4], "bonds_at_the_saddle": "Ti–C 3.60 Å", "log10_prefactor": 13.6}, {"step": "TiCpCl3* → TiCpCl3(g)", "rev-vdW-DF2": [2.83, 2.83, -11.2, -6.2, -2.6], "r²SCAN+rVV10": [2.91, 2.91, -12.2, -6.9, -3.3], "optB88-vdW": [2.86, 2.86, -11.6, -6.5, -2.9], "RPBE": [0.94, 0.94, 8.9, 10.4, 11.5], "log10_prefactor": 18.7}], "SiH3Cl*": [{"step": "SiH3Cl* → SiH2Cl* + H*", "values": "as above"}, {"step": "SiH3Cl* → SiH3* + Cl*", "rev-vdW-DF2": [-1.11, 0.21, 10.6, 11.0, 11.2], "r²SCAN+rVV10": [-1.25, 0.2, 10.7, 11.0, 11.3], "optB88-vdW": [-1.12, 0.19, 10.8, 11.1, 11.4], "RPBE": [-1.19, 0.2, 10.6, 11.0, 11.3], "bonds_at_the_saddle": "Si–Cl 3.07 Å", "log10_prefactor": 12.8}, {"step": "SiH3Cl* → SiH3Cl(g)", "rev-vdW-DF2": [1.58, 1.58, -0.1, 2.8, 4.7], "r²SCAN+rVV10": [1.61, 1.61, -0.4, 2.5, 4.5], "optB88-vdW": [1.51, 1.51, 0.7, 3.4, 5.2], "RPBE": [0.7, 0.7, 9.3, 10.5, 11.3], "log10_prefactor": 16.7}], "(Cp)*": [{"step": "(Cp)* → cyclo[CCHCHCHCH]* + H*", "rev-vdW-DF2": [0.13, 1.44, -1.1, 1.3, 2.9], "r²SCAN+rVV10": [0.13, 1.53, -2.1, 0.5, 2.3], "optB88-vdW": [0.15, 1.53, -2.1, 0.5, 2.3], "RPBE": [0.32, 1.64, -3.3, -0.5, 1.4], "bonds_at_the_saddle": "C–H 1.67 Å", "log10_prefactor": 13.9}]}, "the_precursor_alone": {"about": "One dose and purge of the precursor on the clean face at 400 °C, in rev-vdW-DF2's simulation.", "gases_given_off_less_taken_up_per_nm2": {"TiCpCl3(g)": -2.9, "H2(g)": 2.1, "TiCl4(g)": 1.9, "HCl(g)": 0.03}, "left_on_each_nm2": {"Si*": 3.8, "cyclo[CCCHCHCH]*": 1.1, "TiCpCl*": 0.98, "C2*": 0.79, "cyclo[CH(Si)CHCHCHCH]*": 0.34, "CCHC*": 0.12}, "one_of_its_routes": "TiCpCl3(g) → 1/3 TiCpCl* + 2/3 TiCl4(g) + 2/3 cyclo[CCCHCHCH]* + 2/3 H2(g)", "steps": [{"step": "TiCpCl3(g) → TiCpCl3*", "values": "as above"}, {"step": "TiCpCl3* → TiCpCl2* + Cl*", "values": "as above"}, {"step": "TiCpCl2* → TiCpCl* + Cl*", "times": "1/3", "values": "as above"}, {"step": "TiCpCl2* → TiCl2* + (Cp)*", "times": "2/3", "values": "as above"}, {"step": "(Cp)* → cyclo[CCHCHCHCH]* + H*", "times": "2/3", "values": "as above"}, {"step": "cyclo[CCHCHCHCH]* → cyclo[CCCHCHCH]* + H*", "times": "2/3", "rev-vdW-DF2": [0.05, 0.95, 4.8, 6.3, 7.3], "r²SCAN+rVV10": [0.01, 0.94, 4.9, 6.4, 7.4], "optB88-vdW": [0.09, 1.03, 3.9, 5.5, 6.7], "RPBE": [0.23, 1.13, 2.9, 4.7, 6.0], "bonds_at_the_saddle": "C–H 1.44 Å", "log10_prefactor": 14.6}, {"step": "TiCl2* + Cl* → TiCl3*", "times": "2/3", "rev-vdW-DF2": [0.17, 0.89, 2.9, 4.5, 5.7], "r²SCAN+rVV10": [0.11, 0.93, 2.4, 4.1, 5.4], "optB88-vdW": [0.17, 0.94, 2.3, 4.0, 5.3], "RPBE": [0.16, 1.04, 1.3, 3.2, 4.6], "bonds_at_the_saddle": "Ti–Cl 3.29 Å", "log10_prefactor": 12.3}, {"step": "TiCl3* + Cl* → TiCl4*, with no saddle by assumption", "times": "2/3", "note": "Many starts of TiCl4* fell apart as they relaxed on the learned potential PET-MAD, so the simulation lets it split and rejoin with no saddle, beside any path that has one. DFT didn't test that.", "reaction_energy_eV": {"rev-vdW-DF2": 1.0, "r²SCAN+rVV10": 1.05, "optB88-vdW": 1.11, "RPBE": 1.45}}, {"step": "TiCl4* → TiCl4(g)", "times": "2/3", "rev-vdW-DF2": [3.29, 3.29, -16.9, -11.0, -6.9], "r²SCAN+rVV10": [3.49, 3.49, -19.1, -12.8, -8.4], "optB88-vdW": [3.26, 3.26, -16.6, -10.7, -6.6], "RPBE": [1.53, 1.53, 1.8, 4.4, 6.3], "log10_prefactor": 17.9}, {"step": "2 H* → H2*", "times": "2/3", "values": "as above"}, {"step": "H2* → H2(g)", "times": "2/3", "values": "as above"}]}, "by_thermodynamics": {"about": "Each reactant's most favourable overall reaction by itself or with the film, whatever its rate, among the calculated solids and this network's gases, by rev-vdW-DF2's free energy at 300 °C.", "TiCpCl3": {"reaction": "19/12 TiSi2(s) + TiCpCl3(g) → 19/6 SiC(s) + 11/6 TiC(s) + 3/4 TiCl4(g) + 5/2 H2(g)", "electronic energy, and free energy at 200, 300 and 400 °C with each gas at 1 bar, in eV": {"rev-vdW-DF2": [-2.31, -3.86, -4.05, -4.25], "r²SCAN+rVV10": [-2.66, -4.21, -4.41, -4.6], "optB88-vdW": [-2.83, -4.38, -4.57, -4.77], "RPBE": [-0.76, -2.31, -2.51, -2.7]}, "agreement": "The functionals agree on the sign at 300 °C, where they differ by up to 2.06 eV, or 53% of its mean size."}, "SiH3Cl": {"reaction": "1/4 TiSi2(s) + SiH3Cl(g) → 3/2 Si(s) + 1/4 TiCl4(g) + 3/2 H2(g)", "electronic energy, and free energy at 200, 300 and 400 °C with each gas at 1 bar, in eV": {"rev-vdW-DF2": [-0.28, -0.62, -0.68, -0.75], "r²SCAN+rVV10": [-0.23, -0.58, -0.64, -0.7], "optB88-vdW": [-0.35, -0.69, -0.76, -0.82], "RPBE": [-0.1, -0.44, -0.5, -0.57]}, "agreement": "The functionals agree on the sign at 300 °C, where they differ by up to 0.26 eV, or 40% of its mean size."}}, "decomposition_in_the_gas": {"method": "Single points in Gaussian bases in our DFT code, on PBE0-D3(BJ) structures, for the single steps that a search with the learned potential OrbMol-v2 found likeliest. Saddles have transition-state theory's rates, and bonds that break without one a ceiling, from rejoining at every collision. The rates are for 10 Pa of the vapour in 100 Pa of N2, and are forward ones alone, so less is lost where the products rejoin. Surfaces, chains and routes of several steps aren't counted, and can be far faster. Against 5 measured rates of silanes' and aluminium alkyls' eliminations at high pressure, the rates were off by a mean factor of 18.1 in ωB97M-V, 19.8 in PBE0-D3(BJ) and 86.0 in r²SCAN-D4. As free-energy barriers, in ωB97M-V, 8 differences between them of over 0.2 eV (0.68 on average) were 29% off, and 100% had the right sign. So ωB97M-V missed our pass mark (tenfold, with differences under 50% off and 85% right in sign). No transition metal's rate was checked, nor the slowing at low pressure. These rates aren't in the simulation.", "TiCpCl3": {"fastest_at_400_°C": "TiCpCl3 → TiCl3 + Cp", "doubts": ["Some of these results are doubtful; see the notes after them."], "log10 of a ceiling on the calculated channels' forward rate per second at 200, 300 and 400 °C": {"ωB97M-V": [-12.3, -6.8, -3.0], "PBE0-D3(BJ)": [-13.6, -7.9, -3.9], "r²SCAN-D4": [-15.0, -9.1, -4.9], "ωB97M(2)": [-17.0, -10.7, -6.3], "CCSD(T)": [-16.8, -10.5, -6.1]}, "notes_on_the_results": {"doubts": ["ωB97M-V's energy of TiCpCl3 → TiCl3 + Cp is 40 kJ/mol below CCSD(T)'s 346 (both electronic), so the main value is unsure."]}}, "SiH3Cl": {"fastest_at_400_°C": "SiH3Cl → SiHCl + H2", "log10 of the calculated channels' forward rate per second at 200, 300 and 400 °C": {"ωB97M-V": [-16.1, -11.2, -7.7], "PBE0-D3(BJ)": [-14.9, -10.2, -6.9], "r²SCAN-D4": [-14.4, -9.8, -6.6], "ωB97M(2)": [-17.2, -12.1, -8.5], "CCSD(T)": [-16.5, -11.5, -8.0]}}}}, "simulated_growth": {"about": "Simulated every 25 °C. Growth is the metal's atoms a nm² in the last cycle, and counts from 0.15. It's unlimited, as in chemical vapour deposition, if it's over 30 or if a dose of the precursor by itself still deposits over a quarter as much after 200 to 1,900 s of it, on the shared steps, which lack any traps or routes that this cycle's add. That deposit may then still be changing, by tenfold or more. What one reactant deposits otherwise is named at about that share, and etching is a net loss of the metal. Such rates assume an endless supply of gas. Self-limited growth needn't be saturated, since the cycle may clear the residues that stop a reactant by itself. A window is where growth is self-limited, the metal's share of the deposit is within 9 at.% of the film's, the precursor doesn't go on depositing with its residues, and no foreign solid is named. One is named only if it's favoured at the end of every dose (in unlimited growth, of the precursor's), among the elements and the incomplete set of compounds, nearly all binary, that were calculated. The face also has to hold over one atom a nm² of each of its foreign elements, even if only in whole ligands, so a solid may be favoured within a window too. Of several, the one that gains most for each of its atoms is named, though another may be more stable. All four functionals put every checked deposition from a halide, a carbonyl or RuO4 too far uphill, by about half of its enthalpy's mean size, so a lack of growth, or etching, may be false even where they agree.", "doubt": "The precursor's carbon has no sink in the model's main runs, so any that stays shuts the face, and limits the growth by assumption. A lack of deposition by the precursor alone, or a window's upper end, is therefore no sign that it's stable. In the other limit, if its carbon can also become graphite with no barrier, which may be too easy, the precursor alone first goes on depositing at 425 °C in rev-vdW-DF2. Only bare C atoms and chains become graphite, so any other fragments can jam the face, and delay that by over 100 K. Near or below the simulated amounts of Si*, DFT's layers rebuild the face or react, so their saturation is unsure, and a real face may go on reacting.", "rev-vdW-DF2": {"outcomes": {"50 °C": "no growth of TiSi2", "75 to 650 °C": "no growth of TiSi2, with solid SiC favoured"}, "°C": [100, 150, 200, 250, 300, 350, 400], "Ti in a cycle": [0, 0, 0, 0, 0, 0.011, 0], "Si in a cycle": [0, 0, 0, 0, 0, 0.021, 0], "Ti from the precursor alone, with no sink for its carbon": [0, 0, 0, 0, 0, 0.0098, 0], "Ti from the precursor alone, if its residues can form solids, and its carbon graphite, with no barrier": [0, 0, 0, 0, 0, 0, 0.092], "C left in broken ligands by its first dose": [0.033, 1.7, 3.6, 5.9, 6.2, 8.1, 9.8], "at_400_°C_where_the_cycles_give_no_growth": {"left_on_each_nm2": {"Si*": 17, "C2*": 8.1}, "most_limiting_step": "The face is still slowly filling with C, of which the doses remove less than they bring."}}, "r²SCAN+rVV10": {"outcomes": {"50 to 75 °C": "no growth of TiSi2", "100 to 650 °C": "no growth of TiSi2, with solid SiC favoured"}, "°C": [100, 150, 200, 250, 300, 350, 400], "Ti in a cycle": [0, 0, 0, 0, 0, 0, 0], "Si in a cycle": [0, 0, 0, 0, 0, 0, 0.0088], "Ti from the precursor alone, with no sink for its carbon": [0, 0, 0, 0, 0, 0, 0.017], "Ti from the precursor alone, if its residues can form solids, and its carbon graphite, with no barrier": [0, 0, 0, 0, 0, 0, 0.013], "still_changing_in_the_last_cycle": "400 °C", "C left in broken ligands by its first dose": [0, 0.014, 3.9, 3.8, 5.3, 4.9, 6.3], "at_400_°C_where_the_cycles_give_no_growth": {"left_on_each_nm2": {"Si*": 17, "C2*": 7.9, "CCHC*": 0.051}, "most_limiting_step": "The face is still slowly filling with C, of which the doses remove less than they bring."}}, "optB88-vdW": {"outcomes": {"50 °C": "no growth of TiSi2", "75 to 650 °C": "no growth of TiSi2, with solid SiC favoured"}, "°C": [100, 150, 200, 250, 300, 350, 400], "Ti in a cycle": [0, 0, 0, 0, 0, 0, 0], "Si in a cycle": [0, 0, 0, 0, 0, 0.0062, 0], "Ti from the precursor alone, with no sink for its carbon": [0, 0, 0, 0, 0, 0, 0.017], "Ti from the precursor alone, if its residues can form solids, and its carbon graphite, with no barrier": [0, 0, 0, 0, 0, 0, 0.085], "still_changing_in_the_last_cycle": "375 °C", "C left in broken ligands by its first dose": [0.049, 2.3, 2.8, 6.7, 6.0, 7.6, 8.6], "at_400_°C_where_the_cycles_give_no_growth": {"left_on_each_nm2": {"Si*": 17, "C2*": 8.1}, "most_limiting_step": "The face is still slowly filling with C, of which the doses remove less than they bring."}}, "RPBE": {"outcomes": {"50 to 100 °C": "no growth of TiSi2", "125 to 650 °C": "no growth of TiSi2, with solid SiC favoured"}, "°C": [100, 150, 200, 250, 300, 350, 400], "Ti in a cycle": [0, 0, 0, 0, 0, 0, 0], "Si in a cycle": [0, 0, 0, 0, 0, 0.0052, 0], "Ti from the precursor alone, with no sink for its carbon": [0, 0, 0, 0, 0, 0, 0.027], "Ti from the precursor alone, if its residues can form solids, and its carbon graphite, with no barrier": [0, 0, 0, 0, 0, 0, 0.029], "still_changing_in_the_last_cycle": "400 and 525 °C", "C left in broken ligands by its first dose": [0, 0.3, 0.069, 0.21, 2.3, 4.5, 5.1], "at_400_°C_where_the_cycles_give_no_growth": {"left_on_each_nm2": {"Si*": 15, "C2*": 5.0, "CCHC*": 0.46}, "most_limiting_step": "The face is still slowly filling with C, of which the doses remove less than they bring."}}, "rev-vdW-DF2, if every adsorbate crowds every other": {"50 to 275 °C": "no growth of TiSi2", "300 to 400 °C": "no growth of TiSi2, with solid SiC favoured", "425 to 650 °C": "no growth of TiSi2"}, "rev-vdW-DF2, if a metal atom can join or leave the film with one halogen, as at a kink": {"50 °C": "no growth of TiSi2", "75 to 650 °C": "no growth of TiSi2, with solid SiC favoured"}}, "one_simulated_cycle": {"about": "Cycle 100 of rev-vdW-DF2's simulation at 400 °C, on each nm². Only the largest amounts are given.", "doses": [{"dose": "TiCpCl3", "gases_given_off_less_taken_up": {}, "left_after_its_purge": {"Si*": 17, "C2*": 8.1}, "change_in_solids": {}}, {"dose": "SiH3Cl", "gases_given_off_less_taken_up": {}, "left_after_its_purge": {"Si*": 17, "C2*": 8.1}, "change_in_solids": {}}]}, "simulated_window_up_to_400_°C": {"rev-vdW-DF2": "none", "r²SCAN+rVV10": "none", "optB88-vdW": "none", "RPBE": "none", "agreement": "No functional has one.", "rev-vdW-DF2, if every adsorbate crowds every other": "none", "rev-vdW-DF2, if the steps whose tops weren't found have no barrier": "none", "rev-vdW-DF2, if a metal atom can join or leave the film with one halogen, as at a kink": "none"}}